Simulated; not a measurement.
{"formula": "TlAlSiO4", "space_group": "Pnma", "property": "point defect", "of": {"defect": "Ti on Al's site"}, "method": {"name": "r²SCAN supercell at one k-point, searched from several starting structures in PBEsol, relaxed in VASP, given its energies by single points in our DFT code, corrected for its size, and set against HSE06's band edges", "program": "VASP 6.6.1 for the supercells' structures, with our DFT code for their energies, our DFT code for the band edges and the permittivity, and pydefect 0.10.1 for the correction", "known_error": "Twenty-nine levels of Ti to Cu, nearly all in tetrahedral semiconductors, were 0.2 eV from measured ones on average, but both in gaps of over 3.5 eV were 0.8 too high; formation energies were 0.5 eV off for Schottky and Frenkel pairs, nearly all in halides, and a like calculation of neutral oxygen vacancies was 0.8 eV off. All those tests but the oxygen vacancies' had VASP's energies for the supercells, and not our DFT code's. The cells weren't relaxed again in our DFT code, which would usually change the energies only slightly."}, "notes": ["Charges from +1 to −1 were calculated, in a supercell of 56 atoms whose images lie 9.8 Å apart. There, at one mean-value k-point, away from Γ, VASP relaxed 13 defect structures with PBEsol, and then, with r²SCAN, the best at each charge that the defect held. A relaxation stops, often at its first step in the second functional, once it is predicted to gain under 4 meV more in the first or 8 meV in the second, and that gain is counted. One that runs out of steps may have up to 50 meV left. The size correction (after Kumagai and Oba) uses a static permittivity of 10 to 23 by axis.", "Where Ti has a partly filled d or f shell, its levels are less sure, since r²SCAN misplaces such a shell.", "Only the nearest neighbours are listed, so longer bonds may be left out. In such a compound of Tl, HSE06's gap may be too wide as well as too narrow, and the levels' depths err with it. The edges' error also passes into the formation energies of charged states, and of those with a shallow or localised carrier.", "The remaining notes are on the crystal's structure and ground state.", "The gap in r²SCAN is typically 20 to 30% too narrow, by our tests.", "With spin–orbit coupling a gap in r²SCAN is usually too narrow, so it needn't be nearer the real one than the gap without."], "caution": "Some of these results are doubtful; see the notes after them.", "structure": {"cell": {"a": 8.198, "b": 5.408, "c": 9.51}, "sites": [["Tl", "4c", 0.009, 0.25, 0.1834], ["Al", "4c", 0.3079, 0.25, 0.9124], ["Si", "4c", 0.2087, 0.25, 0.5731], ["O", "4c", 0.0148, 0.25, 0.562], ["O", "4c", 0.269, 0.25, 0.734], ["O", "8d", 0.2146, 0.5075, 0.9932]], "relaxed_in": "r²SCAN", "starting_structure": "a measured one from the Crystallography Open Database"}, "values": {"host_band_gap_eV": 4.82, "stable_charges": [1, 0], "further_charges_may_be_stable": true, "transition_levels": [{"charges": "+1/0", "above_valence_band_eV": null, "below_conduction_band_eV": null}], "formation_energy_with_fermi_level_at_valence_band_top_eV": {"+1": -2.9, "0": null}, "formation_energy_with_fermi_level_in_mid_gap_eV": -0.49, "growth_for_these_energies": {"favours_the_defect": "most", "chemical_potentials_from_elements_at_0_K_eV": {"Ti": -3.73, "Al": -3.58}, "in_equilibrium_with": ["elemental Tl", "solid TlAlSi₃O₈ from the Materials Project", "solid TiO₂ from the Materials Project"]}, "unpaired_electrons": {"+1": 0, "0": 1}}, "ground_state": {"method": "r²SCAN", "program": "our DFT code", "energy_above_hull_meV_per_atom": 0, "magnetic_order": "none"}, "notes_on_the_results": {"notes": ["Aligned by the mean electrostatic potential, HSE06's valence-band top lies 0.66 eV below r²SCAN's, and its conduction-band bottom 0.21 eV above r²SCAN's, whose gap is 3.95 eV with the supercell's settings. These values leave out spin–orbit coupling, which narrows the ground state's gap by 0.22 eV. Unless it is said below, a deep level stays put while those edges move, so its depth changes by that edge's shift.", "The formation energies and levels are from single points in our DFT code with r²SCAN, at the same k-point, on the structures that VASP relaxed: the perfect cell's and the defect's at charges of +1, 0 and −1, and also as the trapped electron distorts it. The elements' energies are our DFT code's too, as the chemical potentials are. The structures, the spins, the orbitals that decide which states count and the relaxation that follows a capture are VASP's. So are r²SCAN's own gap and band edges above.", "It isn't known whether the defect can turn negative.", "At a charge of +1, it has 4 O at 1.78 to 1.83 Å, where Al had 4 O at 1.71 to 1.76 Å. At a charge of 0 the defect has the localised electron. 87% of its orbital is on one Ti. The Ti's 4 bonds to O, of 1.78 to 1.83 Å, lengthen by between 0.07 and 0.12 Å.", "The following capture's numbers are only for information, and aren't settled, since the energy of one of its two charges isn't. At a charge of 0 the defect can capture a hole from the valence-band top, which frees 3.51 eV. The atoms then move, by 7.1 amu^½ Å in mass-weighted distance, and give 1.19 eV to phonons, so the emission peaks at 2.32 eV. Of that relaxation, 0.47 eV is the correction for the cell's size, mostly for the ions' polarisation beyond it. The motion and its forces are only those within the cell. By the forces that set off that motion, the phonons' mean energy is 88 meV, and so the Huang–Rhys factor is 13. That makes the band 0.76 eV wide at half its height in the cold, and 0.79 eV at 300 K. The two states' parabolas cross 1.1 eV up, which is the classical barrier to capture without light. Any error in HSE06's gap passes into these energies.", "At a charge of 0 the electron settles deeply on Ti, whose empty d levels r²SCAN may put far too low, so that charge's energy and levels aren't settled.", "These numbers aren't settled, and are only for information. With the Fermi level at the valence-band top, the formation energy came out at 0.60 eV at a charge of 0. A localised carrier's energy is from an orbital of the distorted cell without it, and moves with its band edge from r²SCAN to HSE06. Counted from the valence-band top, the runs put the level (+1/0) at 3.51 eV.", "With the Fermi level at the valence-band top, the formation energy is 6.72 eV at a charge of −1. By these runs that charge is never stable, and in a larger cell the defect may not keep it.", "O₂ is taken as no richer than at 1000 K and 1 bar, and all else is at 0 K. With the Fermi level less than 2.90 eV above the valence-band top its energy is below zero, so it would form until it had pushed the Fermi level back.", "The remaining notes are on the crystal's structure and ground state.", "The crystal's relaxation began in space group P2_1/c with 28 atoms in the primitive cell, and ended within 0.03 Å of the higher symmetry of space group Pnma.", "Learned potentials relaxed some other structures of this formula and put them higher, and DFT didn't calculate them, so one may still be lower."]}, "run_times": {"this_property": ["Our DFT code, r²SCAN single point (28 atoms, 24 k-points): 19 s on 4 vCPUs (Intel Xeon).", "Our DFT code, r²SCAN single point (28 atoms, 90 k-points): 19 s on 16 vCPUs (Intel Xeon).", "Our DFT code, HSE06 single point (28 atoms, 18 k-points): 2.0 min on 16 vCPUs (Intel Xeon).", "Our DFT code, r²SCAN single point with band energies (28 atoms, 54 k-points, bands at 4 k-points): 13 s on 16 vCPUs (Intel Xeon).", "Our DFT code, r²SCAN DFPT Γ-point phonons, permittivity and Born charges with their ground state (28 atoms, 24 k-points, further k-points of its own for the field's response): 62 s on 16 vCPUs (AMD EPYC).", "pydefect, finite-size charge corrections, 23 runs: 2 to 5 s each on 4 vCPUs, summing to 63 s.", "Our DFT code, r²SCAN single point, 5 runs (56 atoms, 1 k-point): from 20 s (charged cell) to 39 s (spin-polarised) on 4 vCPUs (Intel Xeon), summing to 2.1 min.", "Our DFT code, r²SCAN single point with band energies (28 atoms, 54 k-points, bands at 12 k-points): 33 s on 4 vCPUs (Intel Xeon).", "Its runs, timed or not, include those on the perfect crystal, and any on an element, but not those behind its hull of competing phases."]}}